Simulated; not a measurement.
{"formula": "Hf4AlGe", "space_group": "P4/mcc", "property": "Bader charges", "method": {"name": "r²SCAN, with Bader's analysis of the density", "program": "our DFT code", "known_error": "In our tests on over 100 crystals, our DFT code's and VASP's mean charges of an element differed by 0.01 e in the median, and by about 0.3 e at most, in perchlorates, where our DFT code's match a calculation with all the electrons."}, "notes": ["A Bader charge is not an oxidation state: in a salt it's usually smaller, and in an alloy it also counts how the atoms share the space.", "Our own script averages the atoms' charges, and gives any maximum of the density on a bond between two like atoms of a non-metal or metalloid to those atoms.", "Electrons between the atoms, as in an electride, count as an atom's unless the density has a maximum there.", "The values leave out spin–orbit coupling."], "structure": {"cell": {"a": 6.69, "c": 5.283}, "sites": [["Hf", "8m", 0.1558, 0.3489, 0], ["Al", "2a", 0, 0, 0.25], ["Ge", "2c", 0.5, 0.5, 0.25]], "relaxed_in": "r²SCAN", "starting_structure": "a calculated one from the Alexandria database"}, "values": {"mean_charges_e": {"Hf": 0.73, "Al": -1.3, "Ge": -1.63}, "mean_basin_volumes_Å3": {"Hf": 18.9, "Al": 20.9, "Ge": 21.8}}, "ground_state": {"method": "r²SCAN", "program": "our DFT code", "energy_above_hull_meV_per_atom": 23, "magnetic_order": "none"}, "notes_on_the_results": {"notes": ["The remaining notes are on the crystal's structure and ground state.", "The crystal lies 23 meV per atom above another structure of this formula, one built by analogy with a form of Hf₄GaGe, in space group I422."]}, "run_times": {"this_property": ["Our DFT code, r²SCAN single point with Bader charges (12 atoms, 360 k-points): 60 s on 4 vCPUs (AMD EPYC)."]}}